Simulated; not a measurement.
{"formula": "ZrCoSb", "space_group": "F-43m", "property": "relaxed structure and ground state", "method": {"name": "BLYP", "program": "dft", "in_general": "The crystal is relaxed with density functional theory in a plane-wave PAW code, using BLYP, a GGA functional, with spin. DFT starts from a learned potential's guess (PET-MAD or PET-OMat) where that lies near the starting structure, and from the starting structure too where the guess goes far. A few collinear magnetic orders are tried wherever a moment survives, and the relaxation keeps the starting symmetry unless such an order lowers it. All this is at 0 K, for perfectly ordered crystals, without zero-point energy, spin–orbit coupling, a Hubbard U or long-range dispersion forces."}, "values": {"volume_Å3_per_atom": 19.78, "density_g_per_cm3": 7.61, "formation_energy_eV_per_atom": -0.684, "band_gap_eV": 1.06, "least_direct_gap_eV": 1.7, "magnetic_order": "none"}, "structure": {"cell": {"a": 6.192}, "sites": [["Zr", "4a", 0, 0, 0], ["Co", "4c", 0.25, 0.25, 0.25], ["Sb", "4b", 0.5, 0.5, 0.5]], "relaxed_in": "BLYP", "starting_structure": "a calculated one from the Open Quantum Materials Database", "before_relaxation": {"space_group": "F-43m", "cell": {"a": 6.069}, "sites": [["Zr", "4a", 0, 0, 0], ["Co", "4c", 0.25, 0.25, 0.25], ["Sb", "4b", 0.5, 0.5, 0.5]]}}, "notes_on_the_results": {"notes": ["Relaxed ZrCoSb: space group F-43m, 3 atoms in the primitive cell, 19.78 Å³ per atom, 7.61 g/cm³", "Neighbours: Zr has 4 Co at 2.68 Å and 6 Sb at 3.10 Å. Co has 4 Sb at 2.68 Å and 4 Zr at 2.68 Å. Sb has 4 Co at 2.68 Å and 6 Zr at 3.10 Å.", "Formation energy: −0.684 eV per atom, from hcp Zr (space group P6_3/mmc), ferromagnetic hcp Co (space group P6_3/mmc) and rhombohedral Sb (space group R-3m).", "Magnetism: no moments survive from a start with parallel spins.", "Band gap (BLYP): 1.06 eV, indirect, from L to X. The least direct gap is 1.70 eV, at a point near k = (1, 0.12, 0.02). Here k is in the reciprocal axes of the conventional cell."]}, "run_times": {"this_calculation": ["The learned potential PET-OMat, first guess at the structure, which DFT may not use (3 atoms): 7 s on 4 vCPUs (Intel Xeon).", "BLYP single point, 2 runs (3 atoms): 4 s (6×6×6 k-mesh, spin-polarised) and 4 s (9×9×9 k-mesh) on 4 vCPUs (Intel Xeon).", "BLYP relaxation (3 atoms, 6×6×6 k-mesh, 5 steps): 4 s on 4 vCPUs (Intel Xeon).", "BLYP single point with band energies, 4 runs (3 atoms, 6×6×6 k-mesh): from 3 s (bands at 16 k-points) to 4 s (bands at 19 k-points) on 4 vCPUs (Intel Xeon), summing to 15 s.", "Together these used 2.3 vCPU-minutes."]}}